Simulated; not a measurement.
{"formula": "Nb5Ge", "space_group": "Cmmm", "property": "surface energy and work function", "of": {"face": "(0 1 0)", "terminations": ["NbGe, with Nb at 2.18 Å beneath it as cut", "Nb, with Nb at 0.09 Å and Nb at 2.36 Å beneath it as cut"]}, "method": {"name": "r²SCAN on a slab", "program": "dft", "known_error": "In our r²SCAN tests, work functions were 0.2 eV too low on average and up to 0.7 (37 faces of 16 crystals), and five elements' mean surface energies within 21% of measurement; compounds' are untested."}, "notes": ["The surface stress is rough: in our test on one face of a metal, it went from 0.8 to 1.9 N/m with the mesh and the thickness.", "The cut breaks 26.0 Nb–Ge (2.86 to 3.11 Å) and 26.0 Nb–Nb (2.79 to 3.17 Å) bonds per nm², for the two new faces together.", "The slab's two sides differ, so its energy and stress are their means, and any pair of numbers is in the order of the terminations.", "The slab is bare and stoichiometric. A learned potential (PET-OMat) chose its cut and starting positions, from which r²SCAN relaxed it, with its middle held. A reconstruction may have been missed, and no other thickness was tried."], "values": {"mean_surface_energy_J_per_m2": 1.85, "work_function_eV": [3.91, 4.6], "mean_tensile_surface_stress_averaged_over_directions_N_per_m": 3.4, "outer_atoms_move_out_from_slab_middle_A": [{"Nb": -0.02, "Ge": -0.15}, {"Nb": -0.09}]}, "structure": {"cell": {"a": 4.425, "b": 13.628, "c": 3.477}, "sites": [["Nb", "2a", 0, 0, 0], ["Nb", "4i", 0, 0.3335, 0], ["Nb", "4j", 0, 0.1599, 0.5], ["Ge", "2c", 0.5, 0, 0.5]], "relaxed_in": "r²SCAN", "starting_structure": "a calculated one from the Alexandria database", "slab": {"atoms": 12, "thickness_A": 13.6, "surface_cell": {"a": 3.48, "b": 4.42, "gamma": 90.0}}}, "ground_state": {"method": "r²SCAN", "program": "dft", "energy_above_hull_meV_per_atom": 67, "magnetic_order": "none"}, "run_times": {"this_property": ["The learned potential PET-OMat, first guess at the structure, which DFT may not use (6 atoms): 9 s on 4 vCPUs (Intel Xeon).", "The learned potential PET-OMat, screening and relaxations of candidate slabs, 3 runs (at most 112 atoms): from 45 s (1 face) to 2.5 min (13 faces) on 16 vCPUs, summing to 4.0 min.", "r²SCAN relaxation in a fixed cell (12 atoms, 99 k-points, cell with vacuum, 4 steps): 2.5 min on 4 vCPUs (AMD EPYC 7R43).", "r²SCAN relaxation in a fixed cell, 4 runs (cell with vacuum, 7 steps): from 83 s (24 atoms, 66 k-points) to 2.1 min (60 atoms, 27 k-points) on 16 vCPUs, summing to 7.3 min.", "r²SCAN single point, 4 runs: from 31 s (12 atoms, 208 k-points, cell with vacuum) to 3.1 min (48 atoms, 64 k-points, cell with vacuum) on 4 vCPUs, summing to 5.7 min.", "r²SCAN single point, 6 runs: from 22 s (6 atoms, 1,976 k-points) to 2.8 min (30 atoms, 104 k-points, cell with vacuum) on 16 vCPUs, summing to 7.2 min.", "Together these used 5.5 vCPU-hours.", "These runs were for 5 cuts of its faces together."]}}